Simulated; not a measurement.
{"formula": "BaNi3Au2", "space_group": "P6/mmm", "property": "relaxed structure and formation energy", "method": {"name": "r²SCAN", "program": "our DFT code", "known_error": "On magnetic metals in our tests, it missed measured formation enthalpies by 0.08 eV per atom and volumes by 2% on average. Its competing phases and elements may have used any of our builds. Put on one zero, their energies agreed within 0.13 meV per atom in nine of ten, but about one magnetic run in fifty ended in another state."}, "notes": ["A learned potential took the relaxation's first steps, and DFT finished it. No distortion of lower symmetry was looked for, except any that an order of spins or orbitals brings, so the crystal may be unstable against one.", "The values with spin–orbit coupling rest on a further run, with no atom moved and the spins started along c. All the others leave it out. In our tests on six compounds, our DFT code and VASP differed by 0.01 eV per atom on average in the coupling's effect on the formation energy.", "The hull is built from a list of measured and predicted phases of these elements, in the same method. Most of those were relaxed by a learned potential and then loosely by DFT, which in a few left the potential's cell as it was.", "In our tests the cohesive energies of 22 transition metals missed by 0.4 eV per atom on average, and a compound carries its elements' errors in proportion.", "The states at the Fermi level are averaged over about 0.1 eV.", "The formation energy is relative to bcc Ba, ferromagnetic fcc Ni and fcc Au.", "Our list of phases has no other structure of this formula, so none was compared.", "r²SCAN can give a metal moments that are too large, or that the real one lacks, and can choose the wrong order."], "caution": "Some of these results are doubtful; see the notes after them.", "values": {"formation_energy_eV_per_atom": -0.12, "energy_above_hull_meV_per_atom": 288, "cohesive_energy_eV_per_atom": 3.93, "band_gap_eV": 0.0, "states_at_fermi_level_per_eV_per_atom": 0.7, "unenhanced_sommerfeld_coefficient_mJ_per_K2_per_mol_of_atoms": 1.65, "density_g_per_cm3": 10.89, "volume_Å3_per_atom": 17.98, "magnetic_order": "ferromagnetic", "kind_of_order_is_decided_in_this_method": false, "net_moment_μB_per_formula_unit": 1.29, "formation_energy_with_spin_orbit_eV_per_atom": -0.134, "band_gap_with_spin_orbit_eV": 0.0, "states_at_fermi_level_with_spin_orbit_per_eV_per_atom": 0.71, "dimensions_of_bonding": 3, "is_polar": false, "nearest_neighbours_Å": {"Ni–Au": 2.6, "Ba–Au": 3.17}, "neighbours": {"Ba": "6 Au at 3.17 Å and 12 Ni at 3.44 Å", "Ni": "4 Au at 2.60 Å, 4 Ni at 2.74 Å and 4 Ba at 3.44 Å [icosahedron]", "Au": "6 Ni at 2.60 Å, 3 Ba at 3.17 Å and 3 Au at 3.17 Å"}, "lowest_mixture_of_other_formulas": [{"formula": "BaAu2", "space_group": "P6/mmm", "share_of_atoms": 0.5, "formation_energy_eV_per_atom": -0.816, "structure_is_from": "the Materials Project"}, {"formula": "Ni", "share_of_atoms": 0.5}], "energy_above_that_mixture_meV_per_atom": 288}, "structure": {"cell": {"a": 5.49, "c": 4.133}, "sites": [["Ba", "1a", 0, 0, 0], ["Ni", "3g", 0.5, 0, 0.5], ["Au", "2c", "1/3", "2/3", 0]], "relaxed_in": "r²SCAN", "before_relaxation": {"source": "a guess, made by putting other elements into a known structure and scaling its cell", "space_group": "P6/mmm", "cell": {"a": 5.366, "c": 4.277}, "sites": [["Ba", "1a", 0, 0, 0], ["Ni", "3g", 0.5, 0, 0.5], ["Au", "2c", "1/3", "2/3", 0]]}}, "notes_on_the_results": {"notes": ["The magnetic order is undecided, since the lowest states are too close to rank with confidence."]}, "run_times": {"relaxation_and_ground_state": ["The learned potential PET-OMat, first guess at the structure, which DFT may not use (6 atoms): 10 s on 4 vCPUs (AMD EPYC).", "Our DFT code, r²SCAN single point, 10 runs (6 atoms): from 7 s (441 k-points, light settings) to 34 s (1,200 k-points, spin-polarised) on 4 vCPUs (AMD EPYC), summing to 2.8 min.", "Our DFT code, r²SCAN single point, 5 runs (spin-polarised): from 17 s (12 atoms, 240 k-points, light settings) to 45 s (24 atoms, 144 k-points, light settings) on 16 vCPUs (AMD EPYC), summing to 2.6 min.", "Our DFT code, r²SCAN relaxation, 2 runs (spin-polarised, 4 steps): 8 s (6 atoms, 441 k-points) and 20 s (12 atoms, 180 k-points) on 16 vCPUs (AMD EPYC).", "Our DFT code, r²SCAN single point (12 atoms, 245 k-points, spin-polarised, light settings): 26 s on 4 vCPUs (AMD EPYC).", "Our DFT code, r²SCAN single point, 2 runs (12 atoms, spin-polarised, light settings): 23 s (245 k-points) and 31 s (216 k-points) on 16 vCPUs (AMD EPYC).", "Our DFT code, r²SCAN single point with band energies (6 atoms, 1,200 k-points, bands at 171 k-points, spin-polarised): 14 s on 16 vCPUs (AMD EPYC).", "Our DFT code, r²SCAN single point with density of states (6 atoms, 189 k-points, 1,512-point k-mesh for the density of states, spin-polarised): 22 s on 4 vCPUs (AMD EPYC).", "Our DFT code, r²SCAN+SOC single point with density of states (6 atoms, 189 k-points, 1,512-point k-mesh for the density of states): 17 s on 16 vCPUs (AMD EPYC).", "Together these used 87 vCPU-minutes."]}}